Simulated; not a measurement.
{"formula": "MnGe", "space_group": "C2/m", "property": "altermagnetism and spin splitting", "method": {"name": "r²SCAN", "program": "dft", "known_error": "Its classing of a given order agreed with a second analysis for all 137 antiferromagnets in our tests, so it is as sure as the calculated order and structure."}, "notes": ["These values belong to the calculated collinear order, which may well not be the real one, and another order would have others.", "The remaining notes are on the crystal's structure and ground state.", "r²SCAN can give a metal moments that are too large, or that the real one lacks, and can choose the wrong order.", "r²SCAN's large moments on Mn made several metals' volumes over 5% too large in our tests."], "caution": "The crystal's structure or ground state is in some doubt; see the notes after the results.", "values": {"is_altermagnet": false, "largest_spin_moment_within_a_sphere_μB": 3.8}, "measured": ["Measured on MnGe (B20 cubic, P213): ordered moment 1.83 μB (for Mn, 10 K, neutron powder diffraction).", "Measured on MnGe (B20, P213): ordered moment 1.81 μB (for Mn, neutron powder diffraction)."], "structure": {"cell": {"a": 12.15, "b": 3.611, "c": 6.471, "beta": 114.19}, "sites": [["Mn", "2a", 0, 0, 0], ["Mn", "2c", 0, 0, 0.5], ["Mn", "4i", 0.2473, 0, 0.3146], ["Ge", "4i", 0.1763, 0, 0.8889], ["Ge", "4i", 0.413, 0, 0.7055]], "relaxed_in": "r²SCAN", "starting_structure": "a calculated one from the Open Quantum Materials Database"}, "ground_state": {"method": "r²SCAN", "program": "dft", "energy_above_hull_meV_per_atom": 53, "magnetic_order": "antiferromagnetic"}, "notes_on_the_results": {"notes": ["In the calculated order, spins are parallel out to 2.86 Å, and opposed in all of the Mn3–Mn3 pairs at 2.98 Å and in none of the Mn1–Mn2 pairs at 3.24 Å. An element's sites are numbered as they come in the structure. The real crystal's pattern can be another.", "It isn't an altermagnet, since a translation takes one spin's atoms to the other's, which makes the two spins' bands the same at every k-point. None of the orders that were searched is one.", "The remaining notes are on the crystal's structure and ground state.", "The crystal's relaxation moved far from the starting structure.", "Another structure of this formula, one built by analogy with a form of NiGe, in space group P6_3/mmc, lies 22 meV per atom below the crystal."]}}